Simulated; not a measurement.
{"formula": "Ca2(OH)2BrCl", "space_group": "P3m1", "property": "band gap", "method": {"name": "HSE06, without phonons or spin–orbit coupling, but for the values that name the coupling", "program": "dft", "known_error": "In our tests on crystals other than halides to which it gave 4 to 6 eV, HSE06 missed 14 measured band gaps by 0.4 eV on average, nearly always too narrow, and 28 edges of absorption by as much, either way."}, "notes": ["The change that spin–orbit coupling makes to the gap is from HSE06 made self-consistent with it."], "structure": {"cell": {"a": 3.898, "c": 10.09}, "sites": [["Ca", "1a", 0, 0, 0], ["Ca", "1b", "1/3", "2/3", 0.4823], ["O", "1c", "2/3", "1/3", 0.4199], ["O", "1c", "2/3", "1/3", 0.9367], ["H", "1c", "2/3", "1/3", 0.3241], ["H", "1c", "2/3", "1/3", 0.8408], ["Br", "1a", 0, 0, 0.6789], ["Cl", "1b", "1/3", "2/3", 0.1781]], "relaxed_in": "r²SCAN", "starting_structure": "a calculated one from the Open Quantum Materials Database"}, "values": {"band_gap_eV": 5.8, "gap_type": "direct", "valence_top_at": "Γ", "conduction_bottom_at": "Γ", "least_direct_gap_eV": 5.8, "band_gap_with_spin_orbit_eV": 5.62, "least_direct_gap_with_spin_orbit_eV": 5.62}, "ground_state": {"method": "r²SCAN", "program": "dft", "energy_above_hull_meV_per_atom": 1, "band_gap_eV": 5.19, "magnetic_order": "none"}, "run_times": {"this_property": ["HSE06 single point with band energies (8 atoms, 50 k-points, bands at 1 k-point): 9 s on 16 vCPUs (AMD EPYC).", "r²SCAN+SOC single point with band energies (8 atoms, 50 k-points, with a search for the band edges over many further k-points): 5 s on 16 vCPUs (AMD EPYC).", "HSE06+SOC single point (8 atoms, 50 k-points): 33 s on 16 vCPUs (AMD EPYC).", "Together these used 13 vCPU-minutes."]}}